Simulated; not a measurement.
{"material": "amorphous Hf₉₅Nb₅ oxide", "nominal_atomic_percent": {"Hf": 31.4, "Nb": 1.65, "O": 66.94}, "how_its_cells_were_made": "The learned potential PET-MAD-S 1.6 cooled 6 melts of about 100 atoms (starting temperature 4200 to 4500 K) at 92 to 99 K/ps, with its pressure corrected to DFT's, to 45% of their starting temperature, and then to 300 K in a few ps. VASP, in r²SCAN+rVV10 without spin, then relaxed each glass's atoms and volume at 0 K. Springs kept the hot anions from pairing. So fast a quench leaves more disorder than a real glass has, and the composition may really crystallise or unmix.", "cell": "Number 6 of 6. One cell's values scatter about the glass's.", "atoms_in_the_cell": {"Hf": 31, "Nb": 2, "O": 67}, "structure": {"method": "A learned potential's quench, last relaxed in r²SCAN+rVV10 by our DFT code.", "cubic_cell_side_angstrom": 10.646, "positions_angstrom": {"Hf": [[9.9, 2.62, 1.3], [7.6, 9.36, 0.94], [8.87, 8.01, 8.61], [6.32, 3.21, 6.45], [4.79, 9.32, 9.23], [0.82, 2.14, 8.77], [4.65, 5.55, 3.76], [0.32, 5.24, 8.35], [7.14, 10.21, 6.32], [5.92, 6.77, 0.57], [1.53, 5.06, 3.58], [10.11, 10.46, 3.43], [7.42, 1.65, 3.67], [2.05, 1.44, 3.83], [4.73, 1.85, 9.06], [2.37, 8.55, 2.68], [9.09, 4.63, 4.08], [5.02, 0.5, 1.74], [2.85, 4.32, 0.57], [9.69, 1.73, 6.24], [5.51, 8.7, 3.78], [10.36, 6.35, 0.86], [8.01, 1.07, 9.47], [1.16, 9.01, 10.27], [2.19, 1.12, 0.56], [5.82, 6.8, 7.04], [0.68, 7.49, 5.78], [6.48, 3.65, 1.21], [3.29, 6.56, 8.84], [8.05, 4.37, 9.04], [3.14, 4.02, 6.28]], "Nb": [[8.47, 7.67, 3.7], [3.48, 9.99, 6.4]], "O": [[2.14, 3.27, 4.66], [9.85, 4.78, 10.28], [8.02, 3.49, 2.69], [7.37, 8.81, 4.8], [2.36, 9.8, 1.06], [8.02, 2.93, 0.09], [0.04, 5.43, 5.14], [6.78, 5.13, 10.36], [1.52, 6.56, 7.44], [5.2, 4.07, 5.08], [3.15, 0.85, 5.35], [5.55, 8.91, 0.51], [9.73, 3.32, 7.92], [4.47, 2.75, 7.25], [1.19, 0.23, 9.65], [5.4, 7.24, 9.19], [2.86, 8.4, 9.55], [4.19, 0.4, 10.49], [0.8, 8.03, 1.37], [10.08, 8.38, 7.14], [4.85, 3.1, 0.1], [4.05, 9.89, 3.04], [1.45, 7.13, 3.81], [3.59, 0.13, 8.08], [6.87, 7.8, 2.43], [5.93, 5.33, 2.15], [1.34, 5.47, 1.52], [5.43, 6.99, 5.08], [0.13, 1.48, 4.55], [9.88, 1.67, 10.03], [6.1, 0.08, 8.43], [2.1, 8.87, 5.95], [6.58, 10.39, 2.87], [4.18, 5.51, 7.41], [4.14, 7.37, 2.83], [6.83, 5.0, 7.36], [5.83, 2.19, 2.54], [8.86, 1.12, 2.35], [4.27, 8.28, 7.42], [9.97, 8.51, 4.49], [8.64, 0.34, 4.93], [6.8, 0.58, 0.38], [5.2, 9.74, 5.58], [6.82, 2.63, 8.49], [8.3, 3.14, 5.31], [1.43, 10.02, 3.66], [8.49, 0.63, 7.47], [9.27, 6.19, 2.54], [9.1, 9.09, 2.24], [3.29, 1.64, 2.18], [3.33, 4.51, 2.55], [1.88, 5.29, 9.65], [8.02, 6.18, 4.76], [7.86, 7.52, 10.64], [10.6, 3.8, 2.93], [3.01, 5.58, 4.99], [1.57, 3.79, 7.52], [7.18, 8.34, 7.44], [2.79, 2.39, 9.51], [9.02, 6.0, 8.19], [8.72, 9.78, 9.85], [6.42, 1.38, 5.54], [1.17, 2.98, 0.5], [4.02, 5.91, 0.08], [0.62, 1.08, 1.99], [0.64, 1.12, 7.17], [10.6, 7.42, 9.71]]}}, "density": {"method": "The volume that VASP's r²SCAN+rVV10 gave after the learned potential's quench.", "known_error": "It was 4% from the measured density (root mean square) in 45 oxide glasses and dense films.", "g_per_cm3": 9.35}, "thermal_conductivity": {"method": "Calculated by the harmonic theory of Allen and Feldman, in r²SCAN+rVV10 without spin, by our plane-wave PAW DFT code. That relaxed the cell's atoms again at its volume, to 0.003 eV/Å, and found its force constants by perturbation theory, at 500 eV and Γ. They were interpolated to 4×4×4 wavevectors, with the long-ranged forces of the Born charges. A mode's diffusivity sums its couplings to the others by the heat flux, and we gave that sum's delta function a Gaussian's standard deviation of 1.1 meV, which is four spacings of the lower half of the modes. The modes have Bose–Einstein statistics, and the structure is frozen at every temperature. Anharmonicity, the long free paths of sound waves, any electrons' heat and a film's interfaces are left out.", "known_error": "It usually reads low, and it failed its check on films. For about 55 bulk oxide glasses at room temperature, it gave a median 0.8 of the measured value, and 0.65 to 1.1 for eight in ten. About a quarter of those were measured as diffusivities, which we multiplied by our own heat capacities. For 19 oxide and nitride films the median was 0.8 too, but that range was 0.5 to 1.6, and it predicted the changes between one laboratory's films no better than assuming none. In–Zn and In–Ga–Zn oxides read 0.45 to 0.75, and no oxide of Hf or Zr could be checked. Other temperatures are nearly unchecked, and the cold values can be much lower still, as Si₃N₄'s was at 100 K.", "at_300_k_w_per_m_k": 0.888, "along_x_y_and_z_at_300_k_w_per_m_k": [0.915, 0.914, 0.835], "by_temperature_w_per_m_k": {"100 K": 0.424, "150 K": 0.592, "200 K": 0.723, "250 K": 0.819, "300 K": 0.888, "400 K": 0.975, "500 K": 1.02, "600 K": 1.05}}, "dielectric_response": {"method": "Perturbation theory in r²SCAN+rVV10 by our DFT code, on a shifted 2×2×2 mesh, with the ions' part from the harmonic modes at Γ. One soft mode can dominate that part in a cell.", "known_error": "These weren't themselves checked against measurements. In 356 oxide cells both constants were a median 2% above those of a method in VASP, whose static constant erred by about 25% against measured oxides. That one was 1.6 to 1.8 times too high for five of nine films with much La or Zr, and only 0.4 to 0.6 of the four highest measured constants, those of Nb₂O₅, SrTa₂O₆, LaLuO₃ and a bismuth borate.", "electronic_dielectric_constant": 4.53, "static_dielectric_constant": 20.4, "mean_born_charges_e": {"Hf": 5.09, "Nb": 5.83, "O": -2.53}}, "run_times": ["r²SCAN+rVV10 relaxation, perturbation theory with a field and Allen–Feldman sums in our DFT code (100 atoms): 808 s on 16 vCPUs (AMD EPYC)."]}